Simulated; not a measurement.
{"material": "amorphous Hf₇₃La₂₁Ti₆ oxide", "nominal_atomic_percent": {"Hf": 25.22, "La": 7.25, "O": 65.46, "Ti": 2.07}, "how_its_cells_were_made": "The learned potential PET-MAD-S 1.6 cooled 6 melts of about 100 atoms (starting temperature 4200 to 4500 K) at 93 to 99 K/ps, with its pressure corrected to DFT's, to 45% of their starting temperature, and then to 300 K in a few ps. VASP, in r²SCAN+rVV10 without spin, then relaxed each glass's atoms and volume at 0 K. Springs kept the hot anions from pairing. So fast a quench leaves more disorder than a real glass has, and the composition may really crystallise or unmix.", "cell": "Number 6 of 6. One cell's values scatter about the glass's.", "atoms_in_the_cell": {"Hf": 26, "La": 8, "O": 66, "Ti": 1}, "structure": {"method": "A learned potential's quench, last relaxed in r²SCAN+rVV10 by our DFT code.", "cubic_cell_side_angstrom": 11.021, "positions_angstrom": {"Hf": [[10.98, 7.09, 5.71], [10.72, 1.9, 4.23], [2.67, 7.28, 10.75], [8.13, 10.49, 2.02], [6.17, 7.88, 0.01], [8.98, 3.98, 6.18], [8.2, 0.06, 9.45], [0.74, 10.27, 1.82], [7.4, 2.25, 3.63], [7.59, 5.11, 1.26], [7.41, 5.45, 8.98], [1.99, 4.31, 5.7], [0.85, 9.95, 9.59], [6.41, 2.1, 7.12], [1.69, 7.24, 2.95], [3.64, 1.15, 5.64], [8.27, 10.5, 5.6], [2.47, 1.68, 10.76], [2.0, 6.93, 7.94], [6.67, 8.28, 7.79], [1.63, 9.86, 4.94], [3.84, 4.13, 8.39], [5.42, 4.88, 5.74], [4.37, 5.45, 2.55], [2.73, 2.69, 2.94], [10.3, 4.99, 3.05]], "La": [[4.43, 8.06, 5.51], [0.31, 1.65, 7.66], [5.94, 2.23, 0.24], [10.1, 2.31, 0.35], [7.75, 7.35, 4.42], [4.44, 10.54, 2.27], [4.36, 10.38, 9.03], [10.14, 7.35, 0.12]], "O": [[8.41, 2.35, 7.15], [0.34, 8.32, 4.14], [7.32, 4.06, 10.49], [2.17, 0.47, 9.18], [1.93, 0.29, 6.29], [6.64, 9.01, 5.82], [2.38, 8.72, 9.06], [9.43, 8.52, 5.97], [6.46, 6.45, 6.55], [6.64, 9.42, 9.64], [3.52, 6.99, 3.65], [4.67, 8.53, 7.68], [3.86, 3.64, 1.6], [10.9, 3.3, 5.87], [4.57, 2.99, 6.34], [0.07, 7.68, 7.72], [1.02, 5.71, 4.27], [0.56, 3.23, 2.78], [5.79, 5.9, 4.05], [8.61, 6.22, 2.6], [3.57, 5.58, 6.62], [1.95, 2.38, 4.85], [6.99, 3.64, 5.37], [8.07, 0.65, 0.31], [9.15, 3.37, 4.04], [9.92, 9.57, 1.61], [6.99, 1.03, 5.29], [8.21, 9.66, 3.84], [3.63, 10.2, 4.76], [8.93, 4.96, 7.85], [2.02, 8.13, 6.1], [0.61, 0.3, 0.13], [5.77, 6.2, 1.26], [4.28, 8.5, 0.07], [8.44, 7.46, 8.4], [9.11, 1.23, 2.87], [6.51, 0.8, 2.45], [11.01, 10.26, 7.82], [0.96, 6.67, 9.82], [0.64, 0.15, 3.65], [9.71, 1.3, 9.3], [9.78, 9.38, 9.8], [8.13, 10.06, 7.62], [4.94, 0.58, 7.06], [9.53, 5.81, 5.04], [6.7, 3.57, 2.27], [5.94, 4.15, 7.99], [2.25, 9.27, 2.82], [4.35, 0.5, 0.17], [2.24, 3.32, 7.49], [1.26, 8.74, 0.45], [3.54, 4.34, 4.17], [2.82, 6.27, 1.41], [0.93, 5.63, 6.83], [2.34, 1.07, 1.75], [0.2, 6.38, 1.91], [1.02, 2.88, 10.36], [4.19, 1.52, 3.72], [6.7, 9.13, 1.54], [3.97, 2.8, 9.83], [7.95, 6.57, 10.84], [6.62, 1.26, 9.01], [3.29, 5.88, 9.27], [9.93, 0.65, 5.61], [5.98, 6.85, 9.23], [9.49, 4.32, 1.26]], "Ti": [[9.69, 8.78, 7.88]]}}, "density": {"method": "The volume that VASP's r²SCAN+rVV10 gave after the learned potential's quench.", "known_error": "It was 4% from the measured density (root mean square) in 45 oxide glasses and dense films.", "g_per_cm3": 8.5}, "thermal_conductivity": {"method": "Calculated by the harmonic theory of Allen and Feldman, in r²SCAN+rVV10 without spin, by our plane-wave PAW DFT code. That relaxed the cell's atoms again at its volume, to 0.003 eV/Å, and found its force constants by perturbation theory, at 500 eV and Γ. They were interpolated to 4×4×4 wavevectors, with the long-ranged forces of the Born charges. A mode's diffusivity sums its couplings to the others by the heat flux, and we gave that sum's delta function a Gaussian's standard deviation of 1.1 meV, which is four spacings of the lower half of the modes. The modes have Bose–Einstein statistics, and the structure is frozen at every temperature. Anharmonicity, the long free paths of sound waves, any electrons' heat and a film's interfaces are left out.", "known_error": "It usually reads low, and it failed its check on films. For about 55 bulk oxide glasses at room temperature, it gave a median 0.8 of the measured value, and 0.65 to 1.1 for eight in ten. About a quarter of those were measured as diffusivities, which we multiplied by our own heat capacities. For 19 oxide and nitride films the median was 0.8 too, but that range was 0.5 to 1.6, and it predicted the changes between one laboratory's films no better than assuming none. In–Zn and In–Ga–Zn oxides read 0.45 to 0.75, and no oxide of Hf or Zr could be checked. Other temperatures are nearly unchecked, and the cold values can be much lower still, as Si₃N₄'s was at 100 K.", "at_300_k_w_per_m_k": 0.769, "along_x_y_and_z_at_300_k_w_per_m_k": [0.753, 0.755, 0.8], "by_temperature_w_per_m_k": {"100 K": 0.385, "150 K": 0.528, "200 K": 0.636, "250 K": 0.714, "300 K": 0.769, "400 K": 0.837, "500 K": 0.874, "600 K": 0.896}}, "dielectric_response": {"method": "Perturbation theory in r²SCAN+rVV10 by our DFT code, on a shifted 2×2×2 mesh, with the ions' part from the harmonic modes at Γ. One soft mode can dominate that part in a cell.", "known_error": "These weren't themselves checked against measurements. In 356 oxide cells both constants were a median 2% above those of a method in VASP, whose static constant erred by about 25% against measured oxides. That one was 1.6 to 1.8 times too high for five of nine films with much La or Zr, and only 0.4 to 0.6 of the four highest measured constants, those of Nb₂O₅, SrTa₂O₆, LaLuO₃ and a bismuth borate.", "electronic_dielectric_constant": 4.33, "static_dielectric_constant": 21.1, "mean_born_charges_e": {"Hf": 4.92, "La": 4.28, "O": -2.53, "Ti": 4.92}}, "run_times": ["r²SCAN+rVV10 relaxation, perturbation theory with a field and Allen–Feldman sums in our DFT code (101 atoms): 768 s on 16 vCPUs (AMD EPYC)."]}